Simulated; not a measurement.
{"formula": "Rb3Tl2InCl6", "space_group": "C2/m", "property": "spin–orbit splittings at the band edges", "method": {"name": "r²SCAN with spin–orbit coupling", "program": "dft", "known_error": "In our tests on 11 semiconductors with no atom heavier than tellurium, r²SCAN's split-off energies were typically 5% under the measured ones (in Carrier and Wei, arXiv:cond-mat/0403409), while its gaps are usually too narrow, and its spin splittings have had only one test against measurement (Sakano et al., arXiv:1205.3005)."}, "notes": ["The bands, and so the gap, were made self-consistent with spin–orbit coupling, with no atom moved.", "The crystal has an inversion, which with time reversal keeps every level twofold, so no band's spins are split.", "Coordinates of k are in the reciprocal axes of the conventional cell.", "The remaining notes are on the crystal's structure and ground state.", "Without spin–orbit coupling, the gap in r²SCAN+rVV10 of a halide of Tl or Pb is typically about 10% too narrow.", "With spin–orbit coupling a gap in r²SCAN+rVV10 is usually too narrow, so it needn't be nearer the real one than the gap without."], "values": {"r²SCAN_gap_without_the_coupling_eV": 3.25, "r²SCAN_gap_with_the_coupling_eV": 3.11, "valence_top_at": "zone-boundary point k = (0.5, 0.5, −0.5)", "conduction_bottom_at": "zone-boundary point k = (1, 0, −0.5)", "valence_spin_splitting_meV": 0, "valence_spin_splitting_coefficient_α_eV_Å": 0, "conduction_spin_splitting_meV": 0, "conduction_spin_splitting_coefficient_α_eV_Å": 0}, "structure": {"cell": {"a": 19.867, "b": 4.569, "c": 9.11, "beta": 103.04}, "sites": [["Rb", "2a", 0, 0, 0], ["Rb", "4i", 0.3334, 0, 0.666], ["Tl", "4i", 0.3333, 0, 0.1662], ["In", "2c", 0, 0, 0.5], ["Cl", "4i", 0.1654, 0, 0.5861], ["Cl", "4i", 0.1675, 0, 0.0818], ["Cl", "4i", 0.499, 0, 0.2533]], "relaxed_in": "r²SCAN+rVV10", "starting_structure": "a calculated one from the Alexandria database"}, "ground_state": {"method": "r²SCAN+rVV10", "program": "dft", "energy_above_hull_meV_per_atom": 53, "magnetic_order": "none"}, "notes_on_the_results": {"notes": ["Without the coupling, neither edge is a threefold level that lies clear of the other bands, so no split-off energy is given."]}, "run_times": {"this_property": ["r²SCAN single point, 2 runs (12 atoms): 13 s (24 k-points) and 26 s (96 k-points) on 4 vCPUs (Intel Xeon).", "r²SCAN single point with band energies (12 atoms, 24 k-points, bands at 79 k-points): 14 s on 16 vCPUs (Intel Xeon).", "r²SCAN single point with band energies (12 atoms, 24 k-points, bands at 20 k-points): 18 s on 4 vCPUs (Intel Xeon).", "r²SCAN+SOC single point with band energies (12 atoms, 24 k-points, with a search for the band edges over many further k-points): 9 s on 16 vCPUs (AMD EPYC).", "Together these used 9.9 vCPU-minutes."]}}